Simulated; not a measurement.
{"formula": "SrCuTeF", "space_group": "P4/nmm", "property": "point defect", "of": {"defect": "I on Te's site"}, "method": {"name": "DD-RSH-CAM supercell at one k-point, with the atoms held where r²SCAN left them after a search in PBEsol, and corrected for its size", "program": "VASP 6.6.1, with our DFT code for the band gap and the permittivities, and pydefect 0.10.1 for the correction", "known_error": "Seventeen donors' levels were 0.19 eV from measured ones on average, but the six deeper than 0.1 eV were 0.4 off and the worst 1.7."}, "notes": ["Charges from +1 to −1 were calculated, in a supercell of 48 atoms whose images lie 9.5 Å apart. There, at one mean-value k-point, away from Γ, VASP relaxed eleven defect structures with PBEsol, and then, with r²SCAN, the best at each charge that the defect held. A relaxation stops, often at its first step in the second functional, once it is predicted to gain under 4 meV more in the first or 8 meV in the second, and that gain is counted. One that runs out of steps may have up to 50 meV left. The size correction (after Kumagai and Oba) uses a static permittivity of 12.1 to 13.1 by axis.", "Only the nearest neighbours are listed, so longer bonds may be left out.", "The remaining notes are on the crystal's structure and ground state.", "r²SCAN puts Cu's and Ag's filled d levels too high, so such a compound's gap is typically 0.6 to 1.1 eV too narrow, and can close.", "With spin–orbit coupling a gap in r²SCAN is usually too narrow, so it needn't be nearer the real one than the gap without."], "caution": "Some of these results are doubtful; see the notes after them.", "values": {"host_band_gap_eV": 3.24, "stable_charges": [1, -1], "transition_levels": [{"charges": "+1/-1", "above_valence_band_eV": 2.42, "below_conduction_band_eV": 0.82}]}, "structure": {"origin_choice": 2, "cell": {"a": 4.24, "c": 9.206}, "sites": [["Sr", "2c", 0.25, 0.25, 0.3542], ["Cu", "2a", 0.75, 0.25, 0], ["Te", "2c", 0.25, 0.25, 0.8262], ["F", "2b", 0.75, 0.25, 0.5]], "relaxed_in": "r²SCAN", "starting_structure": "a calculated one from the Materials Project"}, "ground_state": {"method": "r²SCAN", "program": "our DFT code", "energy_above_hull_meV_per_atom": 11, "magnetic_order": "none"}, "notes_on_the_results": {"notes": ["VASP then ran DD-RSH-CAM on three of the defect's structures and on the perfect cell, with the atoms held. Those are the states that were stable in r²SCAN or might become so, and the hybrid hasn't tested any other charge. The valence-band top is the perfect cell's highest level, moved by r²SCAN's step from its k-point to the true top, and the gap of 3.2 eV is DD-RSH-CAM's by our DFT code. These values leave out spin–orbit coupling, which narrows the ground state's gap by 0.15 eV. DD-RSH-CAM's share of exact exchange falls from 100% at short range to 17% at long range, which is the inverse of the crystal's electronic permittivity, and is half way between at 0.4 Å. In our tests DD-RSH-CAM gives Cu₂O its measured gap, but makes those of CuCl, CuBr and CuI 0.5 to 0.8 eV too wide.", "As the Fermi level rises through the gap, the defect's charge goes from +1 to −1. (+1/−1) lies 2.42 eV above the valence-band top and 0.82 eV below the conduction-band bottom. It takes more than one electron at once (negative U), and there the charge 0 lies 0.32 eV higher.", "Counting from the valence-band top, the study from r²SCAN's energies, in HSE06's gap of 2.5 eV, has (+1/−1) at 1.85 eV. That puts (+1/−1) 0.69 eV below HSE06's conduction-band bottom.", "At a charge of +1, it has 4 Cu at 3.21 to 3.28 Å, 5 Sr at 3.46 to 4.39 Å and 4 F at 3.69 to 3.74 Å, where Te had 4 Cu at 2.66 Å, 5 Sr at 3.43 to 4.35 Å and 4 F at 3.68 Å. At a charge of −1, it has 4 Cu at 3.03 to 3.46 Å, 5 Sr at 3.20 to 3.54 Å and 4 F at 3.21 to 3.27 Å, where Te had 4 Cu at 2.66 Å and 4 Sr at 3.43 Å, and lies 0.7 Å off the site, and 2 Cu atoms have moved 1.0 to 1.2 Å off their sites.", "At a charge of −1 at least one starting structure didn't settle, or rearranged the whole cell, and is left out."]}, "run_times": {"this_property": ["Our DFT code, r²SCAN DFPT permittivity and Born charges with their ground state (8 atoms, 100 k-points, further k-points of its own for the field's response): 52 s on 4 vCPUs (AMD EPYC).", "Our DFT code, RPA@r²SCAN dielectric matrix at one q-point with its ground state (8 atoms, 4 k-points, 690 empty bands, 150 eV screening cutoff): 11 s on 16 vCPUs (AMD EPYC).", "Our DFT code, DD-RSH-CAM single point (8 atoms, 64 k-points): 23 s on 16 vCPUs (AMD EPYC).", "Our DFT code, r²SCAN single point (8 atoms, 64 k-points): 6 s on 4 vCPUs (AMD EPYC).", "Our DFT code, HSE06 single point (8 atoms, 64 k-points): 17 s on 16 vCPUs (AMD EPYC).", "Our DFT code, r²SCAN single point with band energies (8 atoms, 128 k-points, bands at 4 k-points): 9 s on 4 vCPUs (AMD EPYC).", "Our DFT code, r²SCAN DFPT Γ-point phonons, permittivity and Born charges with their ground state (8 atoms, 100 k-points, further k-points of its own for the field's response): 28 s on 16 vCPUs (AMD EPYC).", "pydefect, finite-size charge corrections, 12 runs: 2 to 3 s each on 4 vCPUs (AMD EPYC), summing to 32 s.", "Its runs, timed or not, include those on the perfect crystal, and the semilocal search for the defect's structures."]}}